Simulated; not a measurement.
{"formula": "La2ZnSe4", "space_group": "P2_1/m", "property": "relaxed structure and formation energy", "method": {"name": "r²SCAN+rVV10", "program": "dft"}, "notes": ["A learned potential took the relaxation's first steps, and DFT finished it. No distortion of lower symmetry was looked for, except any that an order of spins or orbitals brings, so the crystal may be unstable against one.", "The hull is built from a list of measured and predicted phases of these elements, in the same method. Most of those were relaxed by a learned potential and then loosely by DFT, which in a few left the potential's cell as it was.", "A label such as La1 counts that element's sites, in the structure's order.", "The formation energy is relative to double hcp La, hcp Zn and trigonal Se."], "caution": "Some of these results are doubtful; see the notes after them.", "structure": {"cell": {"a": 6.805, "b": 6.868, "c": 8.273, "beta": 107.83}, "sites": [["La", "2e", 0.2274, 0.25, 0.0576], ["La", "2e", 0.2431, 0.25, 0.5608], ["Zn", "2e", 0.76, 0.25, 0.1918], ["Se", "2e", 0.5648, 0.25, 0.8944], ["Se", "2e", 0.5649, 0.25, 0.3897], ["Se", "4f", 0.0113, 0.5105, 0.2564]], "relaxed_in": "r²SCAN+rVV10", "before_relaxation": {"source": "a calculated one from the Alexandria database", "space_group": "P2_1/m", "cell": {"a": 6.868, "b": 6.981, "c": 8.3, "beta": 107.72}, "sites": [["La", "2e", 0.2263, 0.25, 0.0575], ["La", "2e", 0.2397, 0.25, 0.5599], ["Zn", "2e", 0.7574, 0.25, 0.1908], ["Se", "2e", 0.558, 0.25, 0.8918], ["Se", "2e", 0.5591, 0.25, 0.3892], ["Se", "4f", 0.0105, 0.5103, 0.2557]]}}, "values": {"formation_energy_eV_per_atom": -1.835, "energy_above_hull_meV_per_atom": 85, "cohesive_energy_eV_per_atom": 4.83, "band_gap_eV": 0.6, "gap_is_direct": false, "least_direct_gap_eV": 0.87, "density_g_per_cm3": 5.95, "volume_Å3_per_atom": 26.29, "magnetic_order": "none", "dimensions_of_bonding": 3, "is_polar": false, "nearest_neighbours_Å": {"Zn–Se": 2.4, "La–Se": 2.95}, "neighbours": {"La1": "8 Se (6 at 2.99 to 3.09 and 2 at 3.69 Å) and 2 Zn at 3.45 and 3.68 Å [1 more Se at 4.29 Å]", "La2": "8 Se (2 at 2.95, 4 at 3.10 and 2 at 3.65 Å)", "Zn": "4 Se (1 at 2.40, 1 at 2.41 and 2 at 2.42 Å) [ZnSe₄ tetrahedron, angles 95 to 117°]", "Se1": "1 Zn at 2.41 Å and 4 La (1 at 2.95, 1 at 3.00 and 2 at 3.69 Å)", "Se2": "1 Zn at 2.40 Å and 4 La (1 at 2.95, 1 at 2.99 and 2 at 3.65 Å)", "Se3": "1 Zn at 2.42 Å and 4 La (1 at 3.08, 1 at 3.09 and 2 at 3.10 Å)"}, "lowest_mixture_of_other_formulas": [{"formula": "La2Se3", "space_group": "Pnma", "share_of_atoms": 0.714, "formation_energy_eV_per_atom": -2.356, "structure_is_by_analogy": true}, {"formula": "ZnSe", "space_group": "F-43m", "share_of_atoms": 0.286, "formation_energy_eV_per_atom": -0.828, "structure_is_from": "the Materials Project"}], "energy_above_that_mixture_meV_per_atom": 85}, "measured": ["Measured on ZnLa2Se4 (phase not stated): band gap 1.86 eV.", "Measured on ZnLa2Se4 (phase not stated): density 5.68 g/cm³ (calculated from X-ray cell).", "Measured on ZnLa2Se4 (phase not stated): density 5.68 g/cm³ (calculated (crystallographic) density)."], "notes_on_the_results": {"notes": ["With a gap as narrow as this crystal's, r²SCAN+rVV10 can put the wrong valley lowest, as it does in Ge.", "Through its 8 Se, La1 shares faces with 2 La, edges with 6 La and 4 Zn, and corners with 6 La. Through its 8 Se, La2 shares faces with 2 La, edges with 6 La and 3 Zn, and corners with 6 La and 2 Zn. Through its 4 Se, Zn shares edges with 7 La, and corners with 2 La.", "Another structure of this formula, one built by analogy in space group Fd-3m, lies 108 meV per atom above the crystal.", "No moments survive from a start with parallel spins.", "The band gap is indirect, from Γ to the zone-boundary point k = (0.5, 0, 0). The least direct gap lies at the zone-boundary point k = (0.5, 0, 0). Here k is in the reciprocal axes of the conventional cell.", "At its size, the gap in r²SCAN+rVV10 is typically 20 to 40% too narrow, by our tests, and can be under half the real one."], "on_the_method": {"known_error": "On compounds with a large volume per atom in our tests, it missed measured formation enthalpies by 0.06 eV per atom and volumes by 1.7% on average. Its competing phases and elements may have used any of our builds. Put on one zero, their energies agreed within 0.13 meV per atom in nine of ten, but about one magnetic run in fifty ended in another state."}}, "run_times": {"relaxation_and_ground_state": ["The learned potential PET-MAD, first guess at the structure, which DFT may not use (14 atoms): 13 s on 4 vCPUs (Intel Xeon).", "r²SCAN+rVV10 single point (14 atoms, 24 k-points, spin-polarised): 20 s on 4 vCPUs (AMD EPYC).", "r²SCAN+rVV10 single point, 2 runs (14 atoms): 8 s (120 k-points) and 11 s (128 k-points) on 16 vCPUs (AMD EPYC).", "r²SCAN+rVV10 relaxation (14 atoms, 60 k-points, 6 steps): 18 s on 16 vCPUs (AMD EPYC).", "r²SCAN+rVV10 single point with band energies, 3 runs (14 atoms, 60 k-points): from 10 s (bands at 10 k-points) to 25 s (bands at 130 k-points) on 16 vCPUs (AMD EPYC), summing to 52 s.", "Together these used 26 vCPU-minutes."]}}